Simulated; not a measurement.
{"formula": "Ni5Ir4Ga4", "space_group": "I4/m", "property": "Bader charges", "method": {"name": "r²SCAN, with Bader's analysis of the density", "program": "our DFT code", "known_error": "In our tests on over 100 crystals, our DFT code's and VASP's mean charges of an element differed by 0.01 e in the median, and by about 0.3 e at most, in perchlorates, where our DFT code's match a calculation with all the electrons."}, "notes": ["Sites are numbered by element in the order of the structure's list, and are given only where an element's atoms differ by 0.05 e or more.", "A Bader charge is not an oxidation state: in a salt it's usually smaller, and in an alloy it also counts how the atoms share the space.", "Our own script averages the atoms' charges, and gives any maximum of the density on a bond between two like atoms of a non-metal or metalloid to those atoms.", "Electrons between the atoms, as in an electride, count as an atom's unless the density has a maximum there.", "The values leave out spin–orbit coupling."], "caution": "The crystal's structure or ground state is in some doubt; see the notes after the results.", "values": {"mean_charges_e": {"Ni": -0.04, "Ir": -0.58, "Ga": 0.63}, "charges_of_unlike_sites_e": {"Ni1": -0.22, "Ni2": 0.0}, "mean_basin_volumes_Å3": {"Ni": 11.1, "Ir": 16.5, "Ga": 10.7}}, "structure": {"cell": {"a": 9.32, "c": 3.797}, "sites": [["Ni", "2a", 0, 0, 0], ["Ni", "8h", 0.3171, 0.4577, 0], ["Ir", "8h", 0.0884, 0.6167, 0], ["Ga", "8h", 0.14, 0.221, 0]], "relaxed_in": "r²SCAN", "starting_structure": "a calculated one from the Alexandria database"}, "ground_state": {"method": "r²SCAN", "program": "our DFT code", "energy_above_hull_meV_per_atom": 49, "magnetic_order": "ferromagnetic"}, "notes_on_the_results": {"notes": ["The remaining notes are on the crystal's structure and ground state.", "DFT often gives a metal weak moments that the real one lacks, so this one's may not be real."]}, "run_times": {"this_property": ["Our DFT code, r²SCAN single point with Bader charges (13 atoms, 648 k-points, spin-polarised): 1.8 min on 16 vCPUs (Intel Xeon)."]}}